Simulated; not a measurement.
{"fragment": "SiBr2N(CH3)2", "formula": "SiC2H6NBr2", "face": "TiSi(210)", "about": "Part of a network of reactions for the thermal atomic layer deposition of TiSi on itself. The slab was cut from the crystal at rev-vdW-DF2's lattice (a = 6.520, b = 3.632, c = 4.994 Å), and is 8.2 Å thick, with its lowest 56% of atoms held and Si outermost. In rev-vdW-DF2 it had the lowest surface energy of 38 endings of 9 low-index faces that aren't polar, each in its smallest cell, at chemical potentials midway between those of the film's equilibria with its two neighbouring solids. In rev-vdW-DF2's tests of this slab with Cl, CO and an adatom, a finer k-mesh than the energies' moved an energy of adsorption by up to 0.005 eV (0.3%), a wider cell (where the site was the same) by 0.006 eV (0.4%), and more held layers by 0.03 eV (1.6%), where the percentages are of those energies' mean size.", "method": "Plane-wave PAW DFT. rev-vdW-DF2 made the structures and vibrations, from starts that learned potentials proposed, and r²SCAN+rVV10, optB88-vdW and RPBE are single points on those structures. optB88-vdW is close kin to rev-vdW-DF2, so their agreement shows little, and RPBE has no dispersion, so it binds large fragments too weakly. A star marks what is adsorbed. Each fragment is alone in its cell on a clean face, where a film that grows is crowded and rough. Energies are electronic, with no zero-point energy unless they say so. The slab is Ti32Si32, with its lowest 36 atoms held, in a cell of 0.97 nm² by 27.5 Å, with a dipole correction. Its k-mesh is 2×2 shifted for structures and 3×3 shifted for energies, which are extrapolated from a Gaussian smearing of 0.2 eV. Each energy had a search for lower electronic states. rev-vdW-DF2's also tested for a magnet, and the other methods have spin only where it found one. Free molecules and solids were relaxed in rev-vdW-DF2 too, in cells and meshes of their own, and each method has one cutoff for them and the slab. Atoms count as bonded within 1.22 times the sum of their covalent radii plus 0.1 Å, and hollows of different stacking aren't told apart. Wavenumbers are with the slab held still, so by the reduced mass the stretch of a bond to one of its atoms is too low, by up to about half where that atom is much the lighter.", "search": "The learned potential PET-MAD relaxed 112 starts, which were made by docking it at random sites. It then tried 96 changes to the lowest. Another learned potential relaxed 144 more starts. DFT relaxed 4 of the proposed structures.", "known_errors": ["Against 9 binding energies of H, O and small molecules on Ru, Rh and Ir, derived from measurements, the mean absolute error was 0.33 eV (29% of the mean size) in rev-vdW-DF2, 0.49 (43%) in r²SCAN+rVV10, 0.33 (29%) in optB88-vdW and 0.29 (25%) in RPBE. In rev-vdW-DF2, all of them were too strong. RPBE's error is mostly that of NH₃ and two alkanes, which it binds too weakly or not at all. In rev-vdW-DF2, 7 differences between them of over 0.2 eV (0.61 on average) were 25% off, and 100% had the right sign. So rev-vdW-DF2 missed our pass mark (0.2 eV and 25%, with differences under 50% off and 85% right in sign). Trends between faces are barely tested. No measured case had a halogen, a precursor or a large ligand, or was on Mo or a compound.", "A random 75 early fragments were searched again, about three times as hard and from another seed. In rev-vdW-DF2 that found a state over 0.1 eV lower (3% of a mean formation energy) in 6 of them, by at most 0.8 eV. The larger ones among them had had about 50 to 65 starts on PET-MAD, where later ones have 112."], "first_starts_that_became_something_else_on_PET-MAD": {"SiBrN(CH3)2* + Br*": 46}, "formation_energy_eV": {"reaction": "2 CH4(g) + NH3(g) + SiH4(g) + 2 HBr(g) → SiBr2N(CH3)2* + 5.5 H2(g)", "rev-vdW-DF2": -2.09, "r²SCAN+rVV10": -1.83, "optB88-vdW": -2.21, "RPBE": 0.02, "range": "2.23 eV, 145% of their mean size (0.38 eV without RPBE)", "signs": "too near zero to tell"}, "in_rev-vdW-DF2": {"bonded": "Si to 1 Ti; Br to 1 Ti (×2)", "bonds_to_the_slab_Å": {"Si10–Ti(s)": [2.48], "Br11–Ti(s)": [2.63], "Br12–Ti(s)": [2.67]}, "own_bonds_Å": {"C1–N5": 1.46, "N5–C6": 1.46, "N5–Si10": 1.72, "Si10–Br11": 2.65, "Si10–Br12": 2.48}, "bader_charge_e": -0.7, "bader_charges_e": {"C1": 0.34, "N5": -1.45, "C6": 0.35, "Si10": 1.21, "Br11": -0.58, "Br12": -0.6}, "work_function_eV": {"clean": 4.59, "with_it": 4.29}, "d_band_centre_of_the_bonded_atoms_when_clean_eV": 1.03, "largest_move_of_a_slab_atom_Å": 0.2, "wavenumbers_cm-1": "41 42 52 71 80 86 106 109 122 144 157 186 216 224 291 350 388 656 962 1040 1073 1119 1148 1255 1369 1409 1413 1432 1438 1460 2866 2899 2920 2941 2948 3036", "poses_and_their_eV_above_it_on_the_structures_mesh": [["Si to 1 Ti; Br to 1 Ti (×2)", 0.0], ["N to 1 Ti; Si to 1 Si and 2 Ti; Br to 1 Ti", 0.08]], "structure_Å": "C1 0.00 0.00 2.90; H2 0.68 -0.82 3.21; H3 0.23 0.29 1.86; H4 0.21 0.89 3.52; N5 -1.40 -0.38 3.02; C6 -1.81 -0.60 4.40; H7 -1.68 0.33 4.99; H8 -1.20 -1.39 4.87; H9 -2.86 -0.89 4.46; Si10 -2.30 -0.86 1.63; Br11 -2.77 -3.37 2.36; Br12 -4.58 -0.18 2.34; Ti(s) -1.94 -0.74 -0.82; Ti(s) -2.56 -3.87 -0.22; Ti(s) -4.81 0.52 -0.23"}, "doubts": ["Some of these results are doubtful; see the notes after them."], "notes_on_the_results": {"doubts": ["In DFT 2 of its 4 starts didn't stay whole, and the lowest of those became SiBrN(CH3)2* + Br*, so this minimum may be a high and short-lived one, whose energy is no guide to how strongly the face binds it."]}, "run_times": ["a search for a fragment's poses with the learned potential PET-MAD (76 atoms): 537 s on 16 vCPUs (AMD EPYC).", "relaxations with a learned potential, and not DFT (76 atoms): 28 s on one shared H100.", "rev-vdW-DF2 relaxation of a slab, 5 runs (64 to 76 atoms): 52 to 508 s each on 16 vCPUs (AMD EPYC, Intel Xeon).", "rev-vdW-DF2 single point on a slab, with a search for lower electronic states, 4 runs (64 to 76 atoms): 33 to 356 s each on 16 vCPUs (AMD EPYC, Intel Xeon).", "r²SCAN+rVV10 single point on a slab, with a search for lower electronic states, 2 runs (64 to 76 atoms): 89 to 140 s each on 16 vCPUs (AMD EPYC).", "optB88-vdW single point on a slab, with a search for lower electronic states, 2 runs (64 to 76 atoms): 39 to 43 s each on 16 vCPUs (AMD EPYC, Intel Xeon).", "RPBE single point on a slab, with a search for lower electronic states, 2 runs (64 to 76 atoms): 31 to 33 s each on 16 vCPUs (AMD EPYC).", "rev-vdW-DF2 force constants of an adsorbate by finite differences in the DFT code, 2 runs (76 atoms): 526 to 665 s each on 16 vCPUs (AMD EPYC, Intel Xeon)."]}